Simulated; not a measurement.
{"material": "amorphous SiO₂/largely crystalline HfO₂ with an oxide layer of 50% Al and 50% Ce, at 10.9×10¹⁴ cations/cm²", "family": "thinner and thicker dipole layers between amorphous silica and largely crystalline hafnia", "design": {"dopant": "Al", "codopant": "Ce", "share": 50, "cations": 12}, "added_cations_1e14_per_cm2": {"Al": 5.44, "Ce": 5.44}, "method": "Learned potentials made this structure. NEP89 quenched the two films, and PET-MAD relaxed them, and then, with every mass set to 25 u, melted the middle of the stack at 5000 K, held it at 3200 K for 4.5 ps, cooled it to 1400 K in 9 ps and then to 100 K, and relaxed it. r²SCAN at 500 eV (PAW, Γ point, dipole correction) then relaxed it for up to 12 steps, towards 0.12 eV/Å. Atoms tagged 0 stayed where the potentials put them, and those tagged 2 moved as one body. The undoped stacks' and crystalline oxides' values were calculated beforehand in the DFT code, with the same PAW files. A threshold shift is the vacuum step of a blank, which is the same stack with a layer of HfO₂, less this stack's. The blank's layer has as many cations as this one. What HSE06 adds to the blank is taken from a blank with eight. No cell was tested for whether bonds still join the silica to the hafnia.", "check_against_measurements": "At this dose the method failed its check. With La, Al and Y, mean shifts from the blank were 0.37 V off, where predicting no shift gives 0.29, though the three came out in the measured order. From the stack with no layer, which wasn't the check's zero, they were 0.20 V off. The measured values were interpolated or scaled from other doses, and the other elements and quantities are unchecked at this one. Measured with Al alone, in other stacks: +40 mV for each 10¹⁴/cm² (Suarez-Segovia et al., IEEE Electron Device Letters), and +0.12 V for 0.56 nm of its oxide (Zheng et al., IEEE Transactions on Electron Devices, 2022). No measured shift was compared for Ce.", "limits": "There is no silicon channel, gate metal or fixed charge, and the layer was put at the interface by hand. The potentials have no explicit long-range electrostatics. PET-MAD's energies favour large dipoles more than r²SCAN's do, so it probably exaggerates differences between layers. The slab's free faces can set its gap. The melt's height is fixed by an assumed volume for each oxide, which the added thickness mostly repeats.", "note": "This is one small glass. Its step scatters from glass to glass by 0.6 to 1.2 V, depending on the layer, so only the mean of many is a prediction. A state's shares are as the DFT code divides it among the atoms, and another division would give other shares.", "zero_of_the_shifts": "The blank only adds HfO₂ to HfO₂, which should shift nothing, yet its vacuum step lies 0.41 ± 0.05 V from that of the stack with no layer, for an unknown cause. So the zero of these shifts is unsure by about that much, and those from the blank were mostly more negative than the measured ones.", "threshold_shift_of_all_cells_V": {"mean": -0.475, "standard_error": 0.065, "cells": 122, "mean_from_the_stack_with_no_layer": -0.058}, "r2SCAN": {"vacuum_step_hafnia_less_silica_eV": -1.613, "slab_gap_eV": 0.779, "highest_filled_state_shares": {"Si": 0.01, "O": 0.94, "Hf": 0.0, "Al": 0.04, "Ce": 0.01}, "lowest_empty_state_shares": {"Si": 0.0, "O": 0.03, "Hf": 0.0, "Al": 0.0, "Ce": 0.97}, "threshold_shift_V": -0.637, "largest_force_left_eV_per_angstrom": 0.099, "dopants": {"Al": {"effective_coordination_number": 4.25, "oxygen_bond_angstrom": 1.79, "share_of_its_oxygens_on_Si": 0.32, "share_of_its_oxygens_on_Hf": 0.59}, "Ce": {"effective_coordination_number": 4.64, "oxygen_bond_angstrom": 2.196, "share_of_its_oxygens_on_Si": 0.36, "share_of_its_oxygens_on_Hf": 0.52}}, "Si_O_Si_bridges": 42, "oxygens_on_one_Si": 13, "O_O_bonds": 0}, "structure_from_the_learned_potentials": {"cell_angstrom": [10.5, 10.5, 30.0], "elements": "Si O O O O Si Si O O O Si O Si O O Si Si O Si Si O O O O O O O Si O O Si O O O O O O O Si O Si Si O O Si O Si O O O O Si O O O O Si O O O Si O O Si O O Si O O Si Si Si O Hf Hf O O O O O O O O Hf O Hf O O O O O Hf O Hf O Hf O O O O O Hf Hf O O Hf Hf O O O O O Hf Hf O O O O Hf Hf O O O O Hf Hf O O O O Hf Hf O O Hf Hf O Hf Hf O O O Hf O Al O O Ce O O Al O O O O Al O Ce O Ce O O O O Ce O Ce Al Al O O Al Ce O O O O", "tags": "000001011011011100101010101100101100001101100101011011011110000110100100221222121111112221212121122121112212111222111122122112111222222112212211111111111111111111111111111111111", "positions_angstrom": [[2.89, 8.423, 5.675], [7.888, 6.806, 6.023], [8.286, 2.009, 7.001], [9.665, 8.575, 5.527], [4.387, 8.602, 5.099], [9.614, 2.318, 12.514], [6.776, 9.222, 8.556], [6.169, 4.241, 12.142], [5.432, 2.414, 13.427], [8.072, 8.752, 7.692], [0.402, 8.464, 10.574], [10.27, 5.133, 10.533], [1.938, 3.24, 6.742], [7.098, 10.358, 9.69], [6.06, 6.749, 12.366], [9.166, 6.032, 9.777], [1.843, 8.073, 8.216], [3.144, 2.26, 6.262], [5.357, 7.727, 15.685], [1.388, 6.0, 6.217], [6.323, 2.335, 10.507], [4.971, 0.527, 5.51], [5.238, 8.773, 16.924], [1.742, 9.541, 5.317], [7.777, 5.768, 10.543], [8.966, 5.626, 8.211], [9.761, 7.558, 9.876], [6.56, 2.547, 12.144], [0.643, 9.047, 7.675], [0.4, 2.81, 6.438], [0.295, 1.074, 10.015], [2.182, 4.626, 5.979], [1.216, 5.804, 12.786], [8.105, 2.919, 12.708], [7.006, 9.18, 5.264], [5.868, 2.868, 5.954], [1.496, 6.551, 7.748], [10.315, 5.756, 5.919], [1.667, 7.346, 13.005], [6.104, 8.056, 9.453], [8.16, 8.385, 6.098], [6.719, 10.079, 11.292], [9.722, 1.701, 11.029], [10.125, 0.452, 6.047], [8.85, 5.644, 6.588], [1.788, 1.711, 10.196], [0.329, 9.528, 6.137], [1.926, 8.131, 9.817], [4.987, 1.571, 8.013], [9.804, 1.388, 13.81], [0.185, 3.516, 12.591], [9.874, 1.693, 7.019], [0.241, 10.008, 10.295], [5.12, 9.694, 11.538], [2.157, 7.042, 5.239], [4.046, 6.785, 15.564], [6.336, 5.575, 11.247], [2.123, 4.23, 10.906], [7.648, 8.961, 11.958], [5.635, 9.435, 7.429], [4.702, 1.822, 6.421], [6.578, 3.609, 8.315], [3.113, 8.473, 7.292], [0.801, 4.698, 11.71], [6.837, 0.842, 12.319], [1.97, 3.516, 8.327], [2.506, 3.134, 9.8], [10.328, 1.296, 8.504], [8.047, 4.34, 6.124], [5.517, 2.66, 9.158], [7.188, 3.207, 6.846], [5.518, 9.542, 5.816], [3.513, 2.052, 23.073], [0.012, 0.582, 24.466], [8.783, 7.238, 18.828], [7.008, 2.052, 23.077], [5.257, 4.539, 24.843], [5.263, 6.98, 24.894], [5.268, 3.351, 21.254], [5.264, 9.789, 24.839], [8.374, 0.404, 20.195], [1.832, 7.845, 17.155], [1.688, 6.24, 20.841], [3.712, 9.872, 20.796], [0.262, 1.157, 19.842], [0.08, 4.876, 20.614], [0.009, 4.58, 22.886], [0.007, 7.303, 23.081], [0.018, 9.831, 22.882], [7.179, 8.496, 19.152], [1.765, 9.786, 24.837], [7.028, 4.549, 20.758], [3.51, 4.58, 22.887], [1.867, 2.215, 19.068], [0.01, 2.054, 23.08], [5.106, 2.055, 19.58], [1.729, 9.009, 21.07], [3.51, 7.301, 23.083], [8.758, 4.539, 24.841], [1.542, 2.637, 17.076], [7.015, 7.299, 23.074], [1.755, 7.637, 19.244], [10.387, 5.0, 17.064], [5.588, 5.775, 20.272], [1.764, 1.728, 24.889], [3.513, 0.582, 24.464], [1.741, 0.777, 16.007], [8.756, 6.984, 24.901], [7.069, 3.82, 15.423], [3.446, 8.936, 19.052], [8.895, 3.374, 21.179], [3.516, 9.826, 22.882], [7.011, 5.833, 24.47], [8.759, 3.169, 23.368], [3.55, 10.325, 15.741], [8.786, 8.62, 21.315], [1.803, 5.102, 16.242], [5.781, 8.602, 14.338], [7.009, 0.584, 24.468], [8.76, 8.419, 23.365], [3.215, 1.213, 20.267], [1.758, 4.536, 24.842], [8.764, 9.792, 24.834], [8.526, 1.408, 17.52], [8.912, 2.175, 19.352], [1.76, 8.417, 23.365], [8.591, 5.861, 20.369], [0.202, 6.16, 18.855], [9.773, 3.618, 15.838], [5.258, 1.732, 24.896], [5.26, 3.171, 23.368], [5.263, 8.417, 23.367], [1.754, 6.978, 24.895], [7.011, 9.829, 22.885], [0.006, 5.832, 24.471], [6.952, 9.521, 20.832], [1.645, 3.535, 20.917], [1.761, 3.17, 23.366], [3.508, 5.831, 24.473], [5.554, 0.493, 20.791], [8.758, 1.732, 24.895], [7.012, 4.577, 22.886], [10.298, 9.894, 20.72], [8.461, 5.793, 17.474], [2.483, 3.5, 15.805], [2.419, 2.13, 14.701], [4.1, 3.158, 9.742], [4.417, 7.75, 10.735], [8.358, 8.378, 16.927], [3.149, 7.523, 12.37], [3.914, 9.947, 17.557], [5.06, 5.773, 10.276], [10.363, 8.65, 19.16], [1.648, 7.876, 14.474], [6.484, 6.576, 15.869], [8.312, 6.868, 15.873], [6.693, 0.585, 15.425], [7.2, 10.05, 17.378], [0.332, 9.93, 15.878], [3.623, 5.058, 20.464], [3.102, 6.176, 18.552], [10.359, 3.639, 18.896], [10.15, 6.756, 16.02], [3.653, 3.342, 18.961], [4.996, 0.404, 14.118], [4.173, 3.937, 15.813], [5.535, 4.716, 14.577], [0.658, 8.212, 15.84], [7.128, 7.902, 13.227], [5.214, 8.532, 21.309], [6.988, 3.026, 19.342], [2.848, 6.421, 16.786], [8.426, 2.182, 15.292], [2.437, 0.515, 17.903], [5.253, 0.595, 18.118], [8.316, 7.15, 14.162], [0.597, 8.2, 12.114]]}, "structure_after_r2SCAN": {"cell_angstrom": [10.5, 10.5, 30.0], "elements": "Si O O O O Si Si O O O Si O Si O O Si Si O Si Si O O O O O O O Si O O Si O O O O O O O Si O Si Si O O Si O Si O O O O Si O O O O Si O O O Si O O Si O O Si O O Si Si Si O Hf Hf O O O O O O O O Hf O Hf O O O O O Hf O Hf O Hf O O O O O Hf Hf O O Hf Hf O O O O O Hf Hf O O O O Hf Hf O O O O Hf Hf O O O O Hf Hf O O Hf Hf O Hf Hf O O O Hf O Al O O Ce O O Al O O O O Al O Ce O Ce O O O O Ce O Ce Al Al O O Al Ce O O O O", "tags": "000001011011011100101010101100101100001101100101011011011110000110100100221222121111112221212121122121112212111222111122122112111222222112212211111111111111111111111111111111111", "positions_angstrom": [[2.89, 8.423, 5.675], [7.888, 6.806, 6.023], [8.286, 2.009, 7.001], [9.665, 8.575, 5.527], [4.387, 8.602, 5.099], [9.684, 2.3, 12.492], [6.776, 9.222, 8.556], [6.237, 4.184, 12.1], [5.526, 2.323, 13.373], [8.072, 8.752, 7.692], [0.431, 8.46, 10.586], [10.306, 5.088, 10.503], [1.938, 3.24, 6.742], [7.115, 10.339, 9.694], [6.135, 6.682, 12.383], [9.204, 6.011, 9.772], [1.843, 8.073, 8.216], [3.144, 2.26, 6.262], [5.533, 7.599, 15.647], [1.388, 6.0, 6.217], [6.34, 2.274, 10.49], [4.971, 0.527, 5.51], [5.393, 8.632, 16.886], [1.742, 9.541, 5.317], [7.821, 5.755, 10.547], [8.966, 5.626, 8.211], [9.801, 7.534, 9.903], [6.647, 2.496, 12.107], [0.643, 9.047, 7.675], [0.4, 2.81, 6.438], [0.333, 1.061, 9.993], [2.182, 4.626, 5.979], [1.261, 5.803, 12.741], [8.174, 2.896, 12.692], [7.006, 9.18, 5.264], [5.868, 2.868, 5.954], [1.496, 6.551, 7.748], [10.315, 5.756, 5.919], [1.744, 7.326, 12.975], [6.149, 8.041, 9.46], [8.16, 8.385, 6.098], [6.818, 10.016, 11.294], [9.782, 1.74, 10.989], [10.125, 0.452, 6.047], [8.85, 5.644, 6.588], [1.845, 1.658, 10.156], [0.329, 9.528, 6.137], [1.941, 8.131, 9.816], [4.987, 1.571, 8.013], [9.883, 1.309, 13.735], [0.221, 3.52, 12.615], [9.874, 1.693, 7.019], [0.254, 10.001, 10.3], [5.234, 9.652, 11.643], [2.157, 7.042, 5.239], [4.224, 6.659, 15.494], [6.382, 5.541, 11.236], [2.146, 4.178, 10.914], [7.759, 8.888, 11.924], [5.635, 9.435, 7.429], [4.702, 1.822, 6.421], [6.578, 3.609, 8.315], [3.113, 8.473, 7.292], [0.826, 4.677, 11.696], [6.999, 0.8, 12.286], [1.97, 3.516, 8.327], [2.528, 3.108, 9.784], [10.328, 1.296, 8.504], [8.047, 4.34, 6.124], [5.53, 2.651, 9.155], [7.188, 3.207, 6.846], [5.518, 9.542, 5.816], [3.75, 1.899, 22.998], [0.25, 0.428, 24.391], [9.011, 7.116, 18.77], [7.246, 1.898, 23.003], [5.495, 4.386, 24.768], [5.501, 6.827, 24.819], [5.51, 3.191, 21.178], [5.502, 9.635, 24.764], [8.629, 0.277, 20.202], [2.031, 7.725, 17.106], [1.92, 6.089, 20.779], [3.952, 9.734, 20.724], [0.494, 1.012, 19.766], [0.294, 4.735, 20.55], [0.247, 4.426, 22.811], [0.244, 7.15, 23.006], [0.255, 9.677, 22.807], [7.417, 8.389, 19.068], [2.003, 9.632, 24.762], [7.262, 4.395, 20.684], [3.747, 4.427, 22.812], [2.099, 2.074, 19.015], [0.248, 1.901, 23.005], [5.34, 1.928, 19.495], [1.964, 8.853, 20.998], [3.748, 7.147, 23.008], [8.996, 4.386, 24.766], [1.74, 2.528, 17.034], [7.252, 7.146, 23.0], [1.972, 7.506, 19.194], [10.57, 4.863, 17.02], [5.82, 5.623, 20.221], [2.002, 1.574, 24.814], [3.751, 0.428, 24.389], [1.923, 0.663, 15.949], [8.994, 6.83, 24.826], [7.202, 3.723, 15.364], [3.661, 8.824, 18.98], [9.12, 3.222, 21.112], [3.754, 9.672, 22.808], [7.248, 5.68, 24.395], [8.996, 3.016, 23.293], [3.745, 10.23, 15.654], [9.026, 8.452, 21.232], [1.971, 4.994, 16.174], [5.971, 8.496, 14.326], [7.247, 0.43, 24.394], [8.998, 8.266, 23.291], [3.464, 1.082, 20.205], [1.996, 4.382, 24.767], [9.002, 9.639, 24.759], [8.668, 1.228, 17.477], [9.138, 2.011, 19.292], [1.998, 8.263, 23.29], [8.818, 5.711, 20.3], [0.418, 6.032, 18.8], [9.934, 3.486, 15.813], [5.496, 1.579, 24.821], [5.497, 3.018, 23.293], [5.501, 8.264, 23.292], [1.992, 6.825, 24.82], [7.249, 9.676, 22.81], [0.243, 5.678, 24.396], [7.193, 9.374, 20.768], [1.866, 3.391, 20.829], [1.999, 3.016, 23.291], [3.745, 5.678, 24.398], [5.805, 0.337, 20.659], [8.996, 1.579, 24.82], [7.249, 4.424, 22.812], [10.525, 9.756, 20.652], [8.656, 5.669, 17.42], [2.607, 3.388, 15.719], [2.474, 2.034, 14.612], [4.121, 3.154, 9.743], [4.443, 7.721, 10.686], [8.575, 8.243, 16.855], [3.225, 7.482, 12.336], [4.107, 9.843, 17.485], [5.105, 5.738, 10.279], [10.593, 8.529, 19.084], [1.793, 7.83, 14.45], [6.669, 6.464, 15.836], [8.506, 6.737, 15.808], [6.836, 0.464, 15.335], [7.364, 9.892, 17.279], [0.5, 9.832, 15.879], [3.847, 4.91, 20.392], [3.312, 6.04, 18.482], [10.545, 3.51, 18.835], [10.342, 6.637, 15.968], [3.884, 3.209, 18.889], [5.172, 0.276, 14.01], [4.296, 3.818, 15.694], [5.675, 4.653, 14.516], [0.82, 8.114, 15.836], [7.275, 7.795, 13.179], [5.452, 8.391, 21.234], [7.223, 2.885, 19.261], [3.031, 6.293, 16.728], [8.542, 2.083, 15.264], [2.644, 0.392, 17.834], [5.456, 0.488, 18.004], [8.479, 7.045, 14.097], [0.68, 8.225, 12.125]]}, "run_times": ["melt and quench of 2 cells with the learned potential PET-MAD, 64 runs (177 atoms): 2,208 to 4,843 s each on 4 vCPUs (AMD EPYC, Intel Xeon).", "r²SCAN relaxation, 127 runs (177 atoms): 506 to 12,526 s each on 16 vCPUs (AMD EPYC, Intel Xeon).", "HSE06 single point, 4 runs (177 atoms): 598 to 713 s each on 16 vCPUs (AMD EPYC).", "r²SCAN relaxation, with no result as it passed its time limit: 21,604 s on 16 vCPUs (AMD EPYC)."]}